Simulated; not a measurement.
{"material": "amorphous Nb₀.₈Tb₀.₂O₂.₃ on GaN", "family": "amorphous insulators on GaN and silicon carbide", "design": {"channel": "GaN", "host": "Nb", "guest": "Tb", "share": 0.2, "nitrogen": 0}, "what": "one periodic stack of amorphous Nb₀.₈Tb₀.₂O₂.₃ and GaN(0001), with two interfaces", "formula": "Ga120Nb24Tb6H18N120O78", "method": "Quenched from the melt with the learned potential PET-MAD, and partly relaxed in r²SCAN (our DFT code) with the channel's inner planes held. The barriers use this stack's line-up, HSE06 edges for the channel, and dielectric-dependent PBE0 edges for the vibrating glass. The channel is two mirrored halves, whose backs are capped with hydrogen and face each other across a gap.", "check_against_measurements": {"summary": "Barriers for holes were compared with 18 photoemission values from three groups, mostly of simple oxides on GaN. A change of insulator within one group's values was 0.63 eV off, against 1.03 eV for predicting no change, but among the metal oxides alone it was hardly better than predicting no change. Barriers for electrons failed the same check (1.6 eV off, no better than no change), and oxynitrides, the interface's own dipole and the other properties are unchecked.", "properties": {"barrier for holes": {"bar": "missed, with an error in a change of 0.63 eV, where 0.5 was allowed and predicting no change gives 1.03", "least_change_taken_as_resolved": "0.65 eV"}}, "failed": {"barrier for electrons": "an error in a change of 1.63 eV, against a bar of 0.50 and 1.60 for predicting no change"}}, "known_limit": "Against 12 measured cases on GaN and SiC, ten of this method's conduction edges were within about 0.8 eV, as often high as low. MgO's was about 3 eV too low, and that of an oxide of Al and Ti 1.5 eV too high. So a change in the barrier for electrons between insulators was no better than predicting none. Where our DFT code holds a lanthanide's 4f shell in the core, it uses pslibrary's PAW files with an added f projector. That projector was set by agreement with VASP, so a repeat in VASP isn't wholly independent.", "caveats": ["The learned potential treated Tb as Y. DFT has Tb with its 4f shell in the core, so the edges leave out any 4f levels.", "By our own rule, a cell is partly crystallised if its cations' strongest Bragg peak is over half a perfect crystal's. Glassy ones have 0.15 to 0.4 of it, and some lie between.", "The hybrid's gaps of these glasses can miss those of real films by about 2 eV either way. Silica's is 9.9 eV against a measured 8.9 (Afanas'ev and Stesmans, 2000), and MgO's barriers on GaN are 2.3 eV for holes and 0.1 for electrons, against a measured 1.2 and 2.8 (Supardan and colleagues, 2019)."], "quench_ps": 13.8, "partly_crystallised": false, "strongest_bragg_peak_of_the_cations": 0.221, "barriers_ev": {"electrons": 0.692, "holes": 1.325}, "r2scan_gap_at_one_k_point_ev": 2.205, "largest_force_left_ev_angstrom": 0.138, "structure_from_learned_potential": {"lattice_angstrom": [[9.567, 5.524, 0.0], [-9.567, 5.524, 0.0], [0.0, 0.0, 49.223]], "sites_fractional": [["Ga", 0.0045, 0.4999, 0.5699], ["Ga", 0.168, 0.8392, 0.5726], ["Ga", 0.9968, 0.0008, 0.5694], ["Ga", 0.1685, 0.3377, 0.5673], ["Ga", 0.3354, 0.6682, 0.5696], ["Ga", 0.3296, 0.1701, 0.5689], ["Ga", 0.5001, 0.5001, 0.568], ["Ga", 0.666, 0.8341, 0.5694], ["Ga", 0.5002, 0.0049, 0.572], ["Ga", 0.6689, 0.3326, 0.5664], ["Ga", 0.8316, 0.6627, 0.5713], ["Ga", 0.8338, 0.1677, 0.5702], ["N", 0.1697, 0.6722, 0.558], ["N", 0.3334, 0.0032, 0.5579], ["N", 0.163, 0.1674, 0.5558], ["N", 0.3362, 0.5033, 0.5556], ["N", 0.4998, 0.8374, 0.5577], ["N", 0.4985, 0.3337, 0.556], ["N", 0.668, 0.6679, 0.557], ["N", 0.8307, 0.9986, 0.5567], ["N", 0.6653, 0.1639, 0.5562], ["N", 0.8384, 0.5005, 0.5565], ["N", 0.9985, 0.8331, 0.5583], ["N", 0.9998, 0.3337, 0.5563], ["Ga", 0.1671, 0.6679, 0.5179], ["Ga", 0.3334, 0.9998, 0.518], ["Ga", 0.166, 0.1663, 0.5167], ["Ga", 0.3339, 0.5008, 0.5165], ["Ga", 0.5, 0.8344, 0.5177], ["Ga", 0.4992, 0.3331, 0.5166], ["Ga", 0.6677, 0.6673, 0.5173], ["Ga", 0.8331, 0.9999, 0.5172], ["Ga", 0.6661, 0.1651, 0.5171], ["Ga", 0.8348, 0.5008, 0.5171], ["Ga", 0.0001, 0.8331, 0.5181], ["Ga", 0.9992, 0.3333, 0.517], ["N", 0.0, 0.5, 0.5042], ["N", 0.1667, 0.8333, 0.5042], ["N", 0.0, 0.0, 0.5042], ["N", 0.1667, 0.3333, 0.5042], ["N", 0.3333, 0.6667, 0.5042], ["N", 0.3333, 0.1667, 0.5042], ["N", 0.5, 0.5, 0.5042], ["N", 0.6667, 0.8333, 0.5042], ["N", 0.5, 0.0, 0.5042], ["N", 0.6667, 0.3333, 0.5042], ["N", 0.8333, 0.6667, 0.5042], ["N", 0.8333, 0.1667, 0.5042], ["Ga", 0.0, 0.5, 0.4645], ["Ga", 0.1667, 0.8333, 0.4645], ["Ga", 0.0, 0.0, 0.4645], ["Ga", 0.1667, 0.3333, 0.4645], ["Ga", 0.3333, 0.6667, 0.4645], ["Ga", 0.3333, 0.1667, 0.4645], ["Ga", 0.5, 0.5, 0.4645], ["Ga", 0.6667, 0.8333, 0.4645], ["Ga", 0.5, 0.0, 0.4645], ["Ga", 0.6667, 0.3333, 0.4645], ["Ga", 0.8333, 0.6667, 0.4645], ["Ga", 0.8333, 0.1667, 0.4645], ["N", 0.1667, 0.6667, 0.4515], ["N", 0.3333, 1.0, 0.4515], ["N", 0.1667, 0.1667, 0.4515], ["N", 0.3333, 0.5, 0.4515], ["N", 0.5, 0.8333, 0.4515], ["N", 0.5, 0.3333, 0.4515], ["N", 0.6667, 0.6667, 0.4515], ["N", 0.8333, 1.0, 0.4515], ["N", 0.6667, 0.1667, 0.4515], ["N", 0.8333, 0.5, 0.4515], ["N", 0.0, 0.8333, 0.4515], ["N", 1.0, 0.3333, 0.4515], ["Ga", 0.1667, 0.6667, 0.4117], ["Ga", 0.3333, 1.0, 0.4117], ["Ga", 0.1667, 0.1667, 0.4117], ["Ga", 0.3333, 0.5, 0.4117], ["Ga", 0.5, 0.8333, 0.4117], ["Ga", 0.5, 0.3333, 0.4117], ["Ga", 0.6667, 0.6667, 0.4117], ["Ga", 0.8333, 1.0, 0.4117], ["Ga", 0.6667, 0.1667, 0.4117], ["Ga", 0.8333, 0.5, 0.4117], ["Ga", 0.0, 0.8333, 0.4117], ["Ga", 1.0, 0.3333, 0.4117], ["N", 0.0, 0.5, 0.3987], ["N", 0.1667, 0.8333, 0.3987], ["N", 0.0, 0.0, 0.3987], ["N", 0.1667, 0.3333, 0.3987], ["N", 0.3333, 0.6667, 0.3987], ["N", 0.3333, 0.1667, 0.3987], ["N", 0.5, 0.5, 0.3987], ["N", 0.6667, 0.8333, 0.3987], ["N", 0.5, 0.0, 0.3987], ["N", 0.6667, 0.3333, 0.3987], ["N", 0.8333, 0.6667, 0.3987], ["N", 0.8333, 0.1667, 0.3987], ["Ga", 0.0, 0.5, 0.359], ["Ga", 0.1667, 0.8333, 0.359], ["Ga", 0.0, 0.0, 0.359], ["Ga", 0.1667, 0.3333, 0.359], ["Ga", 0.3333, 0.6667, 0.359], ["Ga", 0.3333, 0.1667, 0.359], ["Ga", 0.5, 0.5, 0.359], ["Ga", 0.6667, 0.8333, 0.359], ["Ga", 0.5, 0.0, 0.359], ["Ga", 0.6667, 0.3333, 0.359], ["Ga", 0.8333, 0.6667, 0.359], ["Ga", 0.8333, 0.1667, 0.359], ["N", 0.1667, 0.6667, 0.346], ["N", 0.3333, 1.0, 0.346], ["N", 0.1667, 0.1667, 0.346], ["N", 0.3333, 0.5, 0.346], ["N", 0.5, 0.8333, 0.346], ["N", 0.5, 0.3333, 0.346], ["N", 0.6667, 0.6667, 0.346], ["N", 0.8333, 1.0, 0.346], ["N", 0.6667, 0.1667, 0.346], ["N", 0.8333, 0.5, 0.346], ["N", 0.0, 0.8333, 0.346], ["N", 1.0, 0.3333, 0.346], ["H", 0.3333, 1.0, 0.3252], ["H", 0.1667, 0.1667, 0.3252], ["H", 0.3333, 0.5, 0.3252], ["H", 0.5, 0.8333, 0.3252], ["H", 0.6667, 0.6667, 0.3252], ["H", 0.6667, 0.1667, 0.3252], ["H", 0.8333, 0.5, 0.3252], ["H", 0.0, 0.8333, 0.3252], ["H", 1.0, 0.3333, 0.3252], ["Ga", 0.995, 0.501, 0.0005], ["Ga", 0.1626, 0.8324, 0.0016], ["Ga", 0.9968, 0.9998, 0.9995], ["Ga", 0.1626, 0.3328, 0.9996], ["Ga", 0.3306, 0.6649, 0.0009], ["Ga", 0.3279, 0.1689, 0.9994], ["Ga", 0.504, 0.5033, 0.9977], ["Ga", 0.6674, 0.8325, 0.0006], ["Ga", 0.4913, 0.9964, 0.997], ["Ga", 0.6659, 0.3315, 0.0011], ["Ga", 0.8348, 0.6697, 0.0039], ["Ga", 0.8272, 0.1611, 0.9994], ["N", 0.1635, 0.6655, 0.0138], ["N", 0.3309, 0.003, 0.0125], ["N", 0.162, 0.1678, 0.0131], ["N", 0.3342, 0.4975, 0.0121], ["N", 0.4982, 0.8338, 0.0117], ["N", 0.4983, 0.3339, 0.0117], ["N", 0.6643, 0.6657, 0.0142], ["N", 0.8321, 0.9991, 0.0137], ["N", 0.6591, 0.1598, 0.0122], ["N", 0.8307, 0.4994, 0.0142], ["N", 0.0011, 0.8384, 0.0144], ["N", 0.9939, 0.3313, 0.0124], ["Ga", 0.1661, 0.6663, 0.0531], ["Ga", 0.334, 0.0011, 0.0522], ["Ga", 0.1659, 0.1667, 0.0525], ["Ga", 0.334, 0.4992, 0.0521], ["Ga", 0.5002, 0.8342, 0.0521], ["Ga", 0.4996, 0.3338, 0.052], ["Ga", 0.6654, 0.6663, 0.0532], ["Ga", 0.8337, 0.0, 0.0528], ["Ga", 0.6654, 0.1647, 0.0521], ["Ga", 0.8333, 0.4995, 0.0534], ["Ga", 0.0009, 0.8352, 0.0534], ["Ga", 0.999, 0.3325, 0.0523], ["N", 0.0, 0.5, 0.0658], ["N", 0.1667, 0.8333, 0.0658], ["N", 0.0, 0.0, 0.0658], ["N", 0.1667, 0.3333, 0.0658], ["N", 0.3333, 0.6667, 0.0658], ["N", 0.3333, 0.1667, 0.0658], ["N", 0.5, 0.5, 0.0658], ["N", 0.6667, 0.8333, 0.0658], ["N", 0.5, 0.0, 0.0658], ["N", 0.6667, 0.3333, 0.0658], ["N", 0.8333, 0.6667, 0.0658], ["N", 0.8333, 0.1667, 0.0658], ["Ga", 0.0, 0.5, 0.1055], ["Ga", 0.1667, 0.8333, 0.1055], ["Ga", 0.0, 0.0, 0.1055], ["Ga", 0.1667, 0.3333, 0.1055], ["Ga", 0.3333, 0.6667, 0.1055], ["Ga", 0.3333, 0.1667, 0.1055], ["Ga", 0.5, 0.5, 0.1055], ["Ga", 0.6667, 0.8333, 0.1055], ["Ga", 0.5, 0.0, 0.1055], ["Ga", 0.6667, 0.3333, 0.1055], ["Ga", 0.8333, 0.6667, 0.1055], ["Ga", 0.8333, 0.1667, 0.1055], ["N", 0.1667, 0.6667, 0.1185], ["N", 0.3333, 1.0, 0.1185], ["N", 0.1667, 0.1667, 0.1185], ["N", 0.3333, 0.5, 0.1185], ["N", 0.5, 0.8333, 0.1185], ["N", 0.5, 0.3333, 0.1185], ["N", 0.6667, 0.6667, 0.1185], ["N", 0.8333, 1.0, 0.1185], ["N", 0.6667, 0.1667, 0.1185], ["N", 0.8333, 0.5, 0.1185], ["N", 0.0, 0.8333, 0.1185], ["N", 1.0, 0.3333, 0.1185], ["Ga", 0.1667, 0.6667, 0.1583], ["Ga", 0.3333, 1.0, 0.1583], ["Ga", 0.1667, 0.1667, 0.1583], ["Ga", 0.3333, 0.5, 0.1583], ["Ga", 0.5, 0.8333, 0.1583], ["Ga", 0.5, 0.3333, 0.1583], ["Ga", 0.6667, 0.6667, 0.1583], ["Ga", 0.8333, 1.0, 0.1583], ["Ga", 0.6667, 0.1667, 0.1583], ["Ga", 0.8333, 0.5, 0.1583], ["Ga", 0.0, 0.8333, 0.1583], ["Ga", 1.0, 0.3333, 0.1583], ["N", 0.0, 0.5, 0.1713], ["N", 0.1667, 0.8333, 0.1713], ["N", 0.0, 0.0, 0.1713], ["N", 0.1667, 0.3333, 0.1713], ["N", 0.3333, 0.6667, 0.1713], ["N", 0.3333, 0.1667, 0.1713], ["N", 0.5, 0.5, 0.1713], ["N", 0.6667, 0.8333, 0.1713], ["N", 0.5, 0.0, 0.1713], ["N", 0.6667, 0.3333, 0.1713], ["N", 0.8333, 0.6667, 0.1713], ["N", 0.8333, 0.1667, 0.1713], ["Ga", 0.0, 0.5, 0.2111], ["Ga", 0.1667, 0.8333, 0.2111], ["Ga", 0.0, 0.0, 0.2111], ["Ga", 0.1667, 0.3333, 0.2111], ["Ga", 0.3333, 0.6667, 0.2111], ["Ga", 0.3333, 0.1667, 0.2111], ["Ga", 0.5, 0.5, 0.2111], ["Ga", 0.6667, 0.8333, 0.2111], ["Ga", 0.5, 0.0, 0.2111], ["Ga", 0.6667, 0.3333, 0.2111], ["Ga", 0.8333, 0.6667, 0.2111], ["Ga", 0.8333, 0.1667, 0.2111], ["N", 0.1667, 0.6667, 0.2241], ["N", 0.3333, 1.0, 0.2241], ["N", 0.1667, 0.1667, 0.2241], ["N", 0.3333, 0.5, 0.2241], ["N", 0.5, 0.8333, 0.2241], ["N", 0.5, 0.3333, 0.2241], ["N", 0.6667, 0.6667, 0.2241], ["N", 0.8333, 1.0, 0.2241], ["N", 0.6667, 0.1667, 0.2241], ["N", 0.8333, 0.5, 0.2241], ["N", 0.0, 0.8333, 0.2241], ["N", 1.0, 0.3333, 0.2241], ["H", 0.3333, 1.0, 0.2448], ["H", 0.1667, 0.1667, 0.2448], ["H", 0.3333, 0.5, 0.2448], ["H", 0.5, 0.8333, 0.2448], ["H", 0.6667, 0.6667, 0.2448], ["H", 0.6667, 0.1667, 0.2448], ["H", 0.8333, 0.5, 0.2448], ["H", 0.0, 0.8333, 0.2448], ["H", 1.0, 0.3333, 0.2448], ["O", 0.5533, 0.5388, 0.961], ["O", 0.681, 0.2483, 0.911], ["O", 0.0314, 0.2536, 0.8107], ["Nb", 0.3529, 0.7479, 0.67], ["Tb", 0.9997, 0.6672, 0.632], ["Tb", 0.3387, 0.0377, 0.6354], ["O", 0.498, 0.3615, 0.7503], ["O", 0.9918, 0.4386, 0.6589], ["Nb", 0.7238, 0.6573, 0.9429], ["Nb", 0.8065, 0.3905, 0.9338], ["Tb", 0.2645, 0.8548, 0.7228], ["O", 0.3249, 0.7988, 0.7595], ["O", 0.7789, 0.8064, 0.9191], ["O", 0.707, 0.6866, 0.7796], ["O", 0.8236, 0.1597, 0.6063], ["O", 0.5951, 0.9645, 0.8572], ["O", 0.8633, 0.9989, 0.8286], ["O", 0.0434, 0.5069, 0.6073], ["O", 0.151, 0.0468, 0.8254], ["Nb", 0.832, 0.363, 0.6789], ["Nb", 0.8868, 0.1711, 0.8396], ["O", 0.0745, 0.2125, 0.8612], ["O", 0.9135, 0.3549, 0.7132], ["Nb", 0.3883, 0.1956, 0.767], ["Nb", 0.7973, 0.8076, 0.808], ["Nb", 0.5098, 0.6591, 0.6286], ["O", 0.3539, 0.6377, 0.6066], ["O", 0.6737, 0.9874, 0.9135], ["O", 0.297, 0.1733, 0.606], ["O", 0.861, 0.6951, 0.9671], ["O", 0.213, 0.2555, 0.9089], ["O", 0.6297, 0.7411, 0.8311], ["Nb", 0.0728, 0.1116, 0.8017], ["Tb", 0.6906, 0.5551, 0.7471], ["Nb", 0.6178, 0.4259, 0.629], ["O", 0.1868, 0.3559, 0.6048], ["O", 0.7155, 0.6872, 0.7114], ["O", 0.2264, 0.2027, 0.7764], ["Nb", 0.7649, 0.6264, 0.6814], ["Nb", 0.799, 0.9848, 0.938], ["O", 0.4409, 0.9686, 0.9599], ["O", 0.967, 0.3798, 0.9192], ["O", 0.9675, 0.1099, 0.9175], ["O", 0.096, 0.2867, 0.6497], ["O", 0.7692, 0.4794, 0.7031], ["O", 0.3631, 0.6989, 0.8629], ["O", 0.3571, 0.6529, 0.8084], ["O", 0.2112, 0.7037, 0.9199], ["O", 0.6996, 0.333, 0.9647], ["Nb", 0.9707, 0.4992, 0.74], ["O", 0.2969, 0.6391, 0.9643], ["O", 0.7509, 0.1919, 0.8214], ["O", 0.5602, 0.9338, 0.806], ["O", 0.4253, 0.9776, 0.9028], ["O", 0.2186, 0.4828, 0.909], ["O", 0.777, 0.535, 0.9221], ["Nb", 0.601, 0.0784, 0.8897], ["O", 0.3497, 0.9164, 0.6743], ["O", 0.6407, 0.8182, 0.6079], ["O", 0.5609, 0.1746, 0.8589], ["O", 0.3351, 0.0597, 0.7413], ["O", 0.7179, 0.1864, 0.6672], ["O", 0.1608, 0.8279, 0.9644], ["O", 0.9389, 0.9556, 0.7828], ["Nb", 0.2863, 0.8877, 0.9363], ["O", 0.6467, 0.3249, 0.6032], ["O", 0.1661, 0.8524, 0.6101], ["O", 0.4945, 0.0097, 0.6101], ["Tb", 0.1304, 0.8426, 0.8358], ["O", 0.7787, 0.4762, 0.6529], ["O", 0.0771, 0.4457, 0.867], ["O", 0.3174, 0.7004, 0.7051], ["O", 0.8266, 0.4774, 0.7603], ["O", 0.5397, 0.8137, 0.6551], ["Nb", 0.1949, 0.6199, 0.8816], ["O", 0.1942, 0.6649, 0.6477], ["O", 0.9965, 0.0159, 0.9617], ["O", 0.3593, 0.9318, 0.8317], ["O", 0.9964, 0.0322, 0.6069], ["O", 0.053, 0.6782, 0.7266], ["O", 0.3411, 0.554, 0.6531], ["O", 0.5149, 0.5066, 0.6069], ["Nb", 0.5379, 0.0852, 0.8257], ["O", 0.8023, 0.1165, 0.9628], ["O", 0.4895, 0.2784, 0.6476], ["O", 0.1479, 0.3471, 0.9616], ["Nb", 0.157, 0.1226, 0.9362], ["O", 0.6262, 0.6002, 0.6531], ["O", 0.8475, 0.1897, 0.8762], ["Nb", 0.14, 0.1674, 0.6271], ["Nb", 0.0599, 0.2846, 0.8928], ["O", 0.9897, 0.4984, 0.9624], ["O", 0.1747, 0.0736, 0.6531], ["Nb", 0.4991, 0.798, 0.8332], ["O", 0.2955, 0.1857, 0.9628], ["O", 0.1077, 0.4991, 0.763], ["O", 0.4854, 0.172, 0.7964], ["O", 0.1199, 0.7096, 0.8021], ["O", 0.9385, 0.747, 0.6694], ["O", 0.1986, 0.9902, 0.9214], ["O", 0.1121, 0.7174, 0.8698], ["Nb", 0.2323, 0.6625, 0.7845], ["Nb", 0.1525, 0.5004, 0.9441], ["O", 0.8191, 0.6237, 0.6075], ["Tb", 0.6741, 0.0321, 0.6326], ["Nb", 0.1545, 0.466, 0.6333], ["O", 0.9013, 0.7502, 0.8246], ["O", 0.6968, 0.8256, 0.964]]}, "structure_after_r2scan": {"lattice_angstrom": [[9.567, 5.524, 0.0], [-9.567, 5.524, 0.0], [0.0, 0.0, 49.223]], "sites_fractional": [["Ga", 0.0046, 0.4984, 0.5705], ["Ga", 0.1702, 0.8379, 0.5727], ["Ga", 0.9975, 0.9994, 0.5697], ["Ga", 0.1681, 0.3361, 0.568], ["Ga", 0.3369, 0.6687, 0.5688], ["Ga", 0.3309, 0.1691, 0.5688], ["Ga", 0.5004, 0.4991, 0.568], ["Ga", 0.6673, 0.8332, 0.5698], ["Ga", 0.5028, 0.0039, 0.5718], ["Ga", 0.6696, 0.332, 0.5666], ["Ga", 0.8317, 0.6615, 0.5713], ["Ga", 0.8349, 0.1669, 0.5708], ["N", 0.1697, 0.6706, 0.558], ["N", 0.3353, 0.0025, 0.558], ["N", 0.1639, 0.1667, 0.5562], ["N", 0.3357, 0.5013, 0.5559], ["N", 0.5024, 0.8376, 0.5573], ["N", 0.4995, 0.3331, 0.556], ["N", 0.6683, 0.667, 0.5571], ["N", 0.8321, 0.9982, 0.5569], ["N", 0.6675, 0.1641, 0.5564], ["N", 0.8391, 0.4998, 0.5566], ["N", 0.0002, 0.8322, 0.5585], ["N", 0.0005, 0.333, 0.5566], ["Ga", 0.1668, 0.6676, 0.5179], ["Ga", 0.3337, 0.9997, 0.518], ["Ga", 0.1659, 0.1664, 0.5169], ["Ga", 0.3336, 0.5002, 0.5166], ["Ga", 0.5007, 0.8347, 0.5175], ["Ga", 0.4994, 0.3331, 0.5166], ["Ga", 0.6677, 0.6673, 0.5173], ["Ga", 0.8332, 0.0, 0.5174], ["Ga", 0.6666, 0.1652, 0.5172], ["Ga", 0.8351, 0.5008, 0.5172], ["Ga", 0.0002, 0.833, 0.5182], ["Ga", 0.9993, 0.3332, 0.5172], ["N", 0.0, 0.5, 0.5042], ["N", 0.1667, 0.8333, 0.5042], ["N", 0.0, 0.0, 0.5042], ["N", 0.1667, 0.3333, 0.5042], ["N", 0.3333, 0.6667, 0.5042], ["N", 0.3333, 0.1667, 0.5042], ["N", 0.5, 0.5, 0.5042], ["N", 0.6667, 0.8333, 0.5042], ["N", 0.5, 0.0, 0.5042], ["N", 0.6667, 0.3333, 0.5042], ["N", 0.8333, 0.6667, 0.5042], ["N", 0.8333, 0.1667, 0.5042], ["Ga", 0.0, 0.5, 0.4645], ["Ga", 0.1667, 0.8333, 0.4645], ["Ga", 0.0, 0.0, 0.4645], ["Ga", 0.1667, 0.3333, 0.4645], ["Ga", 0.3333, 0.6667, 0.4645], ["Ga", 0.3333, 0.1667, 0.4645], ["Ga", 0.5, 0.5, 0.4645], ["Ga", 0.6667, 0.8333, 0.4645], ["Ga", 0.5, 0.0, 0.4645], ["Ga", 0.6667, 0.3333, 0.4645], ["Ga", 0.8333, 0.6667, 0.4645], ["Ga", 0.8333, 0.1667, 0.4645], ["N", 0.1667, 0.6667, 0.4515], ["N", 0.3333, 1.0, 0.4515], ["N", 0.1667, 0.1667, 0.4515], ["N", 0.3333, 0.5, 0.4515], ["N", 0.5, 0.8333, 0.4515], ["N", 0.5, 0.3333, 0.4515], ["N", 0.6667, 0.6667, 0.4515], ["N", 0.8333, 1.0, 0.4515], ["N", 0.6667, 0.1667, 0.4515], ["N", 0.8333, 0.5, 0.4515], ["N", 0.0, 0.8333, 0.4515], ["N", 1.0, 0.3333, 0.4515], ["Ga", 0.1667, 0.6667, 0.4117], ["Ga", 0.3333, 1.0, 0.4117], ["Ga", 0.1667, 0.1667, 0.4117], ["Ga", 0.3333, 0.5, 0.4117], ["Ga", 0.5, 0.8333, 0.4117], ["Ga", 0.5, 0.3333, 0.4117], ["Ga", 0.6667, 0.6667, 0.4117], ["Ga", 0.8333, 1.0, 0.4117], ["Ga", 0.6667, 0.1667, 0.4117], ["Ga", 0.8333, 0.5, 0.4117], ["Ga", 0.0, 0.8333, 0.4117], ["Ga", 1.0, 0.3333, 0.4117], ["N", 0.0, 0.5, 0.3987], ["N", 0.1667, 0.8333, 0.3987], ["N", 0.0, 0.0, 0.3987], ["N", 0.1667, 0.3333, 0.3987], ["N", 0.3333, 0.6667, 0.3987], ["N", 0.3333, 0.1667, 0.3987], ["N", 0.5, 0.5, 0.3987], ["N", 0.6667, 0.8333, 0.3987], ["N", 0.5, 0.0, 0.3987], ["N", 0.6667, 0.3333, 0.3987], ["N", 0.8333, 0.6667, 0.3987], ["N", 0.8333, 0.1667, 0.3987], ["Ga", 0.0, 0.5, 0.359], ["Ga", 0.1667, 0.8333, 0.359], ["Ga", 0.0, 0.0, 0.359], ["Ga", 0.1667, 0.3333, 0.359], ["Ga", 0.3333, 0.6667, 0.359], ["Ga", 0.3333, 0.1667, 0.359], ["Ga", 0.5, 0.5, 0.359], ["Ga", 0.6667, 0.8333, 0.359], ["Ga", 0.5, 0.0, 0.359], ["Ga", 0.6667, 0.3333, 0.359], ["Ga", 0.8333, 0.6667, 0.359], ["Ga", 0.8333, 0.1667, 0.359], ["N", 0.1667, 0.6667, 0.346], ["N", 0.3333, 1.0, 0.346], ["N", 0.1667, 0.1667, 0.346], ["N", 0.3333, 0.5, 0.346], ["N", 0.5, 0.8333, 0.346], ["N", 0.5, 0.3333, 0.346], ["N", 0.6667, 0.6667, 0.346], ["N", 0.8333, 1.0, 0.346], ["N", 0.6667, 0.1667, 0.346], ["N", 0.8333, 0.5, 0.346], ["N", 0.0, 0.8333, 0.346], ["N", 1.0, 0.3333, 0.346], ["H", 0.3333, 1.0, 0.3252], ["H", 0.1667, 0.1667, 0.3252], ["H", 0.3333, 0.5, 0.3252], ["H", 0.5, 0.8333, 0.3252], ["H", 0.6667, 0.6667, 0.3252], ["H", 0.6667, 0.1667, 0.3252], ["H", 0.8333, 0.5, 0.3252], ["H", 0.0, 0.8333, 0.3252], ["H", 1.0, 0.3333, 0.3252], ["Ga", 0.9963, 0.5006, 0.0005], ["Ga", 0.1644, 0.8325, 0.0012], ["Ga", 0.9991, 0.0004, 0.9995], ["Ga", 0.1643, 0.3331, 0.9999], ["Ga", 0.3322, 0.6651, 0.0015], ["Ga", 0.3293, 0.1698, 0.9994], ["Ga", 0.5062, 0.504, 0.9979], ["Ga", 0.6692, 0.8325, 0.0005], ["Ga", 0.4931, 0.9973, 0.9974], ["Ga", 0.6679, 0.3316, 0.0011], ["Ga", 0.8358, 0.6697, 0.0041], ["Ga", 0.8285, 0.1606, 0.9994], ["N", 0.1645, 0.6655, 0.0138], ["N", 0.3321, 0.0035, 0.0124], ["N", 0.1637, 0.1681, 0.0132], ["N", 0.3361, 0.4977, 0.0124], ["N", 0.5002, 0.8346, 0.0118], ["N", 0.5004, 0.3342, 0.0117], ["N", 0.6661, 0.6662, 0.0144], ["N", 0.834, 0.999, 0.0137], ["N", 0.6611, 0.1603, 0.0124], ["N", 0.8324, 0.4997, 0.0142], ["N", 0.003, 0.8386, 0.0142], ["N", 0.9953, 0.3314, 0.0124], ["Ga", 0.166, 0.6664, 0.053], ["Ga", 0.3339, 0.0011, 0.0522], ["Ga", 0.166, 0.1667, 0.0526], ["Ga", 0.3341, 0.4991, 0.0523], ["Ga", 0.5006, 0.8345, 0.0521], ["Ga", 0.4998, 0.3339, 0.052], ["Ga", 0.6656, 0.6664, 0.0532], ["Ga", 0.834, 0.0, 0.0527], ["Ga", 0.6656, 0.1648, 0.0522], ["Ga", 0.8335, 0.4996, 0.0534], ["Ga", 0.0012, 0.8353, 0.0533], ["Ga", 0.9992, 0.3326, 0.0523], ["N", 0.0, 0.5, 0.0658], ["N", 0.1667, 0.8333, 0.0658], ["N", 0.0, 0.0, 0.0658], ["N", 0.1667, 0.3333, 0.0658], ["N", 0.3333, 0.6667, 0.0658], ["N", 0.3333, 0.1667, 0.0658], ["N", 0.5, 0.5, 0.0658], ["N", 0.6667, 0.8333, 0.0658], ["N", 0.5, 0.0, 0.0658], ["N", 0.6667, 0.3333, 0.0658], ["N", 0.8333, 0.6667, 0.0658], ["N", 0.8333, 0.1667, 0.0658], ["Ga", 0.0, 0.5, 0.1055], ["Ga", 0.1667, 0.8333, 0.1055], ["Ga", 0.0, 0.0, 0.1055], ["Ga", 0.1667, 0.3333, 0.1055], ["Ga", 0.3333, 0.6667, 0.1055], ["Ga", 0.3333, 0.1667, 0.1055], ["Ga", 0.5, 0.5, 0.1055], ["Ga", 0.6667, 0.8333, 0.1055], ["Ga", 0.5, 0.0, 0.1055], ["Ga", 0.6667, 0.3333, 0.1055], ["Ga", 0.8333, 0.6667, 0.1055], ["Ga", 0.8333, 0.1667, 0.1055], ["N", 0.1667, 0.6667, 0.1185], ["N", 0.3333, 1.0, 0.1185], ["N", 0.1667, 0.1667, 0.1185], ["N", 0.3333, 0.5, 0.1185], ["N", 0.5, 0.8333, 0.1185], ["N", 0.5, 0.3333, 0.1185], ["N", 0.6667, 0.6667, 0.1185], ["N", 0.8333, 1.0, 0.1185], ["N", 0.6667, 0.1667, 0.1185], ["N", 0.8333, 0.5, 0.1185], ["N", 0.0, 0.8333, 0.1185], ["N", 1.0, 0.3333, 0.1185], ["Ga", 0.1667, 0.6667, 0.1583], ["Ga", 0.3333, 1.0, 0.1583], ["Ga", 0.1667, 0.1667, 0.1583], ["Ga", 0.3333, 0.5, 0.1583], ["Ga", 0.5, 0.8333, 0.1583], ["Ga", 0.5, 0.3333, 0.1583], ["Ga", 0.6667, 0.6667, 0.1583], ["Ga", 0.8333, 1.0, 0.1583], ["Ga", 0.6667, 0.1667, 0.1583], ["Ga", 0.8333, 0.5, 0.1583], ["Ga", 0.0, 0.8333, 0.1583], ["Ga", 1.0, 0.3333, 0.1583], ["N", 0.0, 0.5, 0.1713], ["N", 0.1667, 0.8333, 0.1713], ["N", 0.0, 0.0, 0.1713], ["N", 0.1667, 0.3333, 0.1713], ["N", 0.3333, 0.6667, 0.1713], ["N", 0.3333, 0.1667, 0.1713], ["N", 0.5, 0.5, 0.1713], ["N", 0.6667, 0.8333, 0.1713], ["N", 0.5, 0.0, 0.1713], ["N", 0.6667, 0.3333, 0.1713], ["N", 0.8333, 0.6667, 0.1713], ["N", 0.8333, 0.1667, 0.1713], ["Ga", 0.0, 0.5, 0.2111], ["Ga", 0.1667, 0.8333, 0.2111], ["Ga", 0.0, 0.0, 0.2111], ["Ga", 0.1667, 0.3333, 0.2111], ["Ga", 0.3333, 0.6667, 0.2111], ["Ga", 0.3333, 0.1667, 0.2111], ["Ga", 0.5, 0.5, 0.2111], ["Ga", 0.6667, 0.8333, 0.2111], ["Ga", 0.5, 0.0, 0.2111], ["Ga", 0.6667, 0.3333, 0.2111], ["Ga", 0.8333, 0.6667, 0.2111], ["Ga", 0.8333, 0.1667, 0.2111], ["N", 0.1667, 0.6667, 0.2241], ["N", 0.3333, 1.0, 0.2241], ["N", 0.1667, 0.1667, 0.2241], ["N", 0.3333, 0.5, 0.2241], ["N", 0.5, 0.8333, 0.2241], ["N", 0.5, 0.3333, 0.2241], ["N", 0.6667, 0.6667, 0.2241], ["N", 0.8333, 1.0, 0.2241], ["N", 0.6667, 0.1667, 0.2241], ["N", 0.8333, 0.5, 0.2241], ["N", 0.0, 0.8333, 0.2241], ["N", 1.0, 0.3333, 0.2241], ["H", 0.3333, 1.0, 0.2448], ["H", 0.1667, 0.1667, 0.2448], ["H", 0.3333, 0.5, 0.2448], ["H", 0.5, 0.8333, 0.2448], ["H", 0.6667, 0.6667, 0.2448], ["H", 0.6667, 0.1667, 0.2448], ["H", 0.8333, 0.5, 0.2448], ["H", 0.0, 0.8333, 0.2448], ["H", 1.0, 0.3333, 0.2448], ["O", 0.5597, 0.5389, 0.9614], ["O", 0.6846, 0.2436, 0.912], ["O", 0.0062, 0.2214, 0.8122], ["Nb", 0.3395, 0.7239, 0.6697], ["Tb", 0.0017, 0.6733, 0.6322], ["Tb", 0.3495, 0.0377, 0.6356], ["O", 0.4951, 0.3557, 0.7524], ["O", 0.9528, 0.3781, 0.6556], ["Nb", 0.7286, 0.6578, 0.9429], ["Nb", 0.8123, 0.3908, 0.9339], ["Tb", 0.271, 0.8584, 0.7204], ["O", 0.3477, 0.8064, 0.7564], ["O", 0.7929, 0.8113, 0.9198], ["O", 0.7131, 0.6644, 0.7822], ["O", 0.8291, 0.1587, 0.6071], ["O", 0.6367, 0.9804, 0.8556], ["O", 0.8677, 0.9719, 0.8315], ["O", 0.0421, 0.5056, 0.6079], ["O", 0.156, 0.0404, 0.8294], ["Nb", 0.8106, 0.3443, 0.6788], ["Nb", 0.8633, 0.1356, 0.8422], ["O", 0.0547, 0.1951, 0.8612], ["O", 0.9148, 0.3551, 0.7111], ["Nb", 0.3817, 0.1867, 0.7678], ["Nb", 0.8036, 0.7846, 0.8107], ["Nb", 0.5087, 0.6588, 0.6277], ["O", 0.3691, 0.6541, 0.6054], ["O", 0.6792, 0.9841, 0.9135], ["O", 0.301, 0.1709, 0.6061], ["O", 0.8635, 0.693, 0.9673], ["O", 0.2145, 0.256, 0.9076], ["O", 0.6293, 0.7307, 0.8313], ["Nb", 0.0649, 0.0917, 0.8055], ["Tb", 0.6924, 0.5445, 0.7471], ["Nb", 0.6204, 0.4272, 0.6288], ["O", 0.1782, 0.3476, 0.6057], ["O", 0.7168, 0.6829, 0.7119], ["O", 0.22, 0.185, 0.7796], ["Nb", 0.7608, 0.6211, 0.6815], ["Nb", 0.8055, 0.9848, 0.9382], ["O", 0.4466, 0.9739, 0.9601], ["O", 0.9759, 0.3838, 0.9186], ["O", 0.9738, 0.1163, 0.9186], ["O", 0.1006, 0.2709, 0.6517], ["O", 0.7574, 0.4686, 0.703], ["O", 0.3911, 0.7108, 0.8652], ["O", 0.3625, 0.6585, 0.808], ["O", 0.2225, 0.7066, 0.9203], ["O", 0.7072, 0.3351, 0.9649], ["Nb", 0.9828, 0.5004, 0.7379], ["O", 0.3017, 0.6384, 0.965], ["O", 0.7556, 0.1931, 0.8215], ["O", 0.5798, 0.9361, 0.8054], ["O", 0.4354, 0.9741, 0.9027], ["O", 0.2303, 0.4859, 0.9103], ["O", 0.7796, 0.5325, 0.9225], ["Nb", 0.6124, 0.08, 0.8896], ["O", 0.3355, 0.8945, 0.6723], ["O", 0.6505, 0.8184, 0.6084], ["O", 0.5615, 0.166, 0.8586], ["O", 0.3304, 0.0553, 0.7412], ["O", 0.6848, 0.1663, 0.6694], ["O", 0.1679, 0.8285, 0.9641], ["O", 0.9439, 0.9312, 0.7857], ["Nb", 0.2946, 0.8929, 0.9361], ["O", 0.6476, 0.3239, 0.6033], ["O", 0.176, 0.8498, 0.6104], ["O", 0.5032, 0.0081, 0.6098], ["Tb", 0.1455, 0.8385, 0.8352], ["O", 0.7809, 0.4747, 0.653], ["O", 0.1041, 0.4517, 0.8674], ["O", 0.3261, 0.6934, 0.7051], ["O", 0.8411, 0.477, 0.7589], ["O", 0.5313, 0.802, 0.6552], ["Nb", 0.2188, 0.6273, 0.8827], ["O", 0.1561, 0.6225, 0.6541], ["O", 0.003, 0.0166, 0.9617], ["O", 0.3811, 0.9156, 0.8329], ["O", 0.9976, 0.0214, 0.6074], ["O", 0.0597, 0.6787, 0.7242], ["O", 0.3296, 0.5439, 0.6511], ["O", 0.5135, 0.5033, 0.6067], ["Nb", 0.5515, 0.0862, 0.8248], ["O", 0.8052, 0.1153, 0.9631], ["O", 0.493, 0.2807, 0.6479], ["O", 0.1507, 0.3459, 0.9619], ["Nb", 0.1616, 0.1269, 0.9362], ["O", 0.6231, 0.5959, 0.6532], ["O", 0.8462, 0.1952, 0.8777], ["Nb", 0.1425, 0.1576, 0.6273], ["Nb", 0.0642, 0.2885, 0.8922], ["O", 0.9935, 0.4977, 0.9623], ["O", 0.1782, 0.0639, 0.653], ["Nb", 0.5068, 0.7987, 0.8324], ["O", 0.2989, 0.1904, 0.9629], ["O", 0.1231, 0.5067, 0.7609], ["O", 0.4779, 0.1572, 0.7965], ["O", 0.1402, 0.7287, 0.7973], ["O", 0.9341, 0.7446, 0.6696], ["O", 0.2082, 0.9969, 0.9217], ["O", 0.1297, 0.7163, 0.87], ["Nb", 0.2497, 0.6728, 0.7815], ["Nb", 0.1588, 0.5012, 0.9446], ["O", 0.8184, 0.6232, 0.6076], ["Tb", 0.6773, 0.026, 0.6334], ["Nb", 0.1302, 0.4409, 0.6352], ["O", 0.9094, 0.7298, 0.8278], ["O", 0.7006, 0.8247, 0.9641]]}, "definitions": "The barrier for holes is the channel's valence edge less the insulator's, and that for electrons is the insulator's conduction edge less the channel's. By our own rule, the glass's valence edge passes over one filled level for every 20 anions, which in oxides usually puts it 0.2 to 0.7 eV under the highest, and with nitrogen can put it further. Its conduction edge passes over up to as many empty levels that are spread over fewer than ten atoms.", "run_times": ["r²SCAN and HSE06 on the channel's crystal in our DFT code (4 atoms): 11 s on 16 vCPUs (Intel Xeon).", "melt, quench and vibrations of the glass with PET-MAD, 6 runs (99 atoms): 1,845 to 5,361 s each on 4 vCPUs (AMD EPYC).", "r²SCAN relaxation of the glass in our DFT code, 6 runs (99 atoms): 273 to 1,030 s each on 16 vCPUs (AMD EPYC, Intel Xeon).", "levels of the glass in our DFT code, once with HSE06 and twice with dielectric-dependent PBE0, 6 runs (99 atoms): 275 to 1,331 s each on 16 vCPUs (AMD EPYC, Intel Xeon).", "melt and quench of the insulator on the channel with PET-MAD, 10 runs (276 atoms): 1,128 to 3,268 s each on 16 vCPUs (AMD EPYC, Intel Xeon).", "r²SCAN relaxation of the stack in our DFT code, 10 runs (366 atoms): 390 to 1,088 s each on 16 vCPUs (AMD EPYC, Intel Xeon)."]}